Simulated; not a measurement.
{"formula": "BaSrTiSe4", "space_group": "P2_1/m", "property": "dielectric response", "method": {"name": "r²SCAN perturbation theory for the field, and r²SCAN+rVV10 finite displacements for the vibrations, at 0 K", "program": "dft", "known_error": "In our tests against measurements, in r²SCAN, electronic permittivities over 5, in transition metals' compounds, were typically 16% too high (12 crystals)."}, "notes": ["The indices and the reflectance, at normal incidence, hold well below the gap and above the vibrations, and the polarisability is by Clausius and Mossotti's relation. A single permittivity is a mean over directions, and the single index and the reflectance follow from the mean electronic permittivity. The principal indices are listed lowest first, and the birefringence is their spread.", "Tensors have x along a and y in the plane of a and b, and a Born tensor is that of the atom at its site's listed position, with a row for each direction of the field. An element's sites are numbered in the structure's order.", "The listed frequencies are harmonic, at Γ and transverse, with each degenerate set given once, and a negative one is imaginary. Stability away from Γ wasn't calculated.", "The remaining notes are on the crystal's structure and ground state.", "The gap in r²SCAN+rVV10 is typically 20 to 30% too narrow, by our tests."], "caution": "Some of these results are doubtful; see the notes after them.", "structure": {"cell": {"a": 7.053, "b": 6.983, "c": 8.948, "beta": 108.31}, "sites": [["Ba", "2e", 0.2284, 0.25, 0.4305], ["Sr", "2e", 0.277, 0.25, 0.9502], ["Ti", "2e", 0.7198, 0.25, 0.8067], ["Se", "2e", 0.903, 0.25, 0.0767], ["Se", "2e", 0.9172, 0.25, 0.6339], ["Se", "4f", 0.4911, 0.5086, 0.7485]], "relaxed_in": "r²SCAN+rVV10", "starting_structure": "a calculated one from the Alexandria database"}, "values": {"static_permittivity": null, "electronic_permittivity": 5.59, "ionic_permittivity": null, "refractive_index": 2.36, "principal_refractive_indices": [2.324, 2.346, 2.424], "birefringence": 0.1, "reflectance_below_the_gap": 0.165, "electronic_polarisability_Å3_per_formula_unit": 30.2, "static_permittivity_tensor": null, "electronic_permittivity_tensor": [[5.49, 0, 0.03], [0, 5.87, 0], [0.03, 0, 5.41]], "born_charges_e": [{"site": "Ba", "mean": 2.88, "tensor": [[2.46, 0, 0.31], [0, 2.52, 0], [-0.1, 0, 3.66]]}, {"site": "Sr", "mean": 2.28, "tensor": [[2.7, 0, -0.49], [0, 2.34, 0], [-0.02, 0, 1.8]]}, {"site": "Ti", "mean": 2.34, "tensor": [[2.46, 0, 0.06], [0, 2.33, 0], [0.13, 0, 2.24]]}, {"site": "Se1", "mean": -1.89, "tensor": [[-1.48, 0, -0.56], [0, -1.34, 0], [-0.83, 0, -2.86]]}, {"site": "Se2", "mean": -2.01, "tensor": [[-2.72, 0, 0.88], [0, -1.34, 0], [1.1, 0, -1.98]]}, {"site": "Se3", "mean": -1.8, "tensor": [[-1.72, 0.3, -0.1], [0.31, -2.26, 0.15], [-0.14, 0.09, -1.43]]}], "infrared_active_frequencies_cm-1": [-8, 60, 69, 75, 85, 99, 101, 108, 111, 119, 120, 125, 139, 161, 236, 339, 366, 376], "permittivity_that_each_adds": null, "other_optical_frequencies_cm-1": [38, 55, 62, 66, 72, 75, 75, 85, 91, 101, 104, 111, 116, 124, 127, 135, 160, 236, 341, 364, 375], "highest_polar_longitudinal_frequency_cm-1": 391}, "ground_state": {"method": "r²SCAN+rVV10", "program": "dft", "energy_above_hull_meV_per_atom": 19, "magnetic_order": "none"}, "notes_on_the_results": {"notes": ["The static permittivity is too unsure to count as a result. A polar vibration, at 8i cm⁻¹, is too near zero to tell whether the crystal would distort, since for such a vibration a real frequency under 20 cm⁻¹ can't be told from an imaginary one. From the electrons and the real vibrations alone, the static permittivity would be 9.55 along b, and from 9.69 to 10.3 in the plane of a and c, with a mean of 9.86. That leaves out a polar vibration that came out imaginary or at zero, so a real crystal's value may be far higher for a field along that vibration's dipole.", "The lowest optical vibration's kinetic energy is 72% Se and 25% Sr, and the highest one's 74% Ti and 25% Se.", "By site, the lowest vibration's kinetic energy is 58% Se1, 25% Sr and 11% Se3.", "The structure's symmetry forbids piezoelectricity."]}, "run_times": {"this_property": ["r²SCAN+rVV10 finite-difference Γ-point phonons with their ground state (14 atoms, 36 k-points): 2.1 min on 16 vCPUs (AMD EPYC).", "r²SCAN DFPT permittivity and Born charges with their ground state (14 atoms, 36 k-points, further k-points of its own for the field's response): 37 s on 16 vCPUs (AMD EPYC).", "Together these used 43 vCPU-minutes."]}}